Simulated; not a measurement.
{"material": "amorphous SiO₂/largely crystalline HfO₂ with an oxide layer of 75% Ga and 25% Al", "family": "dipole layers between amorphous silica and largely crystalline hafnia", "design": {"dopant": "Al", "codopant": "Ga", "share": 75}, "added_cations_1e14_per_cm2": {"Al": 1.81, "Ga": 5.44}, "method": "Learned potentials made this structure. NEP89 quenched the two films, and PET-MAD relaxed them, and then, with every mass set to 25 u, melted the middle of the stack at 5000 K, held it at 3200 K for 4.5 ps, cooled it to 1400 K in 9 ps and then to 100 K, and relaxed it. r²SCAN at 500 eV (PAW, Γ point, dipole correction) then relaxed it for up to 12 steps, towards 0.12 eV/Å. Atoms tagged 0 stayed where the potentials put them, and those tagged 2 moved as one body. The undoped stacks' and crystalline oxides' values were calculated beforehand in the DFT code, with the same PAW files. A threshold shift is the vacuum step of a blank, which is the same stack with a layer of HfO₂, less this stack's.", "check_against_measurements": "This method missed its check: for six elements, differences between mean shifts were 0.32 V off, where 0.25 was allowed and predicting no change gives 0.44. That supports a large change's direction, and not its size. The other quantities are unchecked. Measured with Al alone, in other stacks: +40 mV for each 10¹⁴/cm² (Suarez-Segovia et al., IEEE Electron Device Letters), and +0.12 V for 0.56 nm of its oxide (Zheng et al., IEEE Transactions on Electron Devices, 2022). No measured shift was compared for Ga.", "limits": "There is no silicon channel, gate metal or fixed charge, and the layer was put at the interface by hand. The potentials have no explicit long-range electrostatics. PET-MAD's energies favour large dipoles more than r²SCAN's do, so it probably exaggerates differences between layers. The slab's free faces can set its gap. The melt's height is fixed by an assumed volume for each oxide, which the added thickness mostly repeats.", "note": "This is one small glass. Its step scatters from glass to glass by 0.6 to 1.2 V, depending on the layer, so only the mean of many is a prediction. A state's shares are as the DFT code divides it among the atoms, and another division would give other shares.", "zero_of_the_shifts": "The blank only adds HfO₂ to HfO₂, which should shift nothing, yet its vacuum step lies 0.26 ± 0.05 V from that of the stack with no layer, for an unknown cause. So the zero of these shifts is unsure by about that much, and those from the blank were mostly more negative than the measured ones.", "threshold_shift_of_all_cells_V": {"mean": 0.098, "standard_error": 0.073, "cells": 128, "mean_from_the_stack_with_no_layer": 0.363}, "r2SCAN": {"vacuum_step_hafnia_less_silica_eV": -2.325, "slab_gap_eV": 2.937, "highest_filled_state_shares": {"Si": 0.01, "O": 0.95, "Hf": 0.0, "Ga": 0.02, "Al": 0.02}, "lowest_empty_state_shares": {"Si": 0.0, "O": 0.4, "Hf": 0.6, "Ga": 0.0, "Al": 0.0}, "threshold_shift_V": 0.907, "largest_force_left_eV_per_angstrom": 0.1, "dopants": {"Al": {"effective_coordination_number": 4.3, "oxygen_bond_angstrom": 1.805, "share_of_its_oxygens_on_Si": 0.6, "share_of_its_oxygens_on_Hf": 0.3}, "Ga": {"effective_coordination_number": 3.88, "oxygen_bond_angstrom": 1.875, "share_of_its_oxygens_on_Si": 0.64, "share_of_its_oxygens_on_Hf": 0.36}}, "Si_O_Si_bridges": 39, "oxygens_on_one_Si": 19, "O_O_bonds": 0}, "structure_from_the_learned_potentials": {"cell_angstrom": [10.5, 10.5, 29.0], "elements": "Si O O Si Si Si Si O O Si Si O Si O O O O O O Si O O Si O O O O Si O Si O Si O O O O O O Si O O O Si O Si O Si Si O Si O Si Si O O Si O O O O O O O Si O Si O O O O O O O O O Hf Hf Hf O O O Hf O Hf O Hf O Hf Hf Hf O O O Hf O O Hf Hf O O Hf Hf O O O Hf O O Hf O O Hf O O O O O Hf Hf O O Hf O O Hf O O Hf Hf O O O O O O O O O O O Hf O O O O O Ga Al Ga O O O O O O Ga O Ga O Ga Al Ga O O", "tags": "00011000001101010111011001100101111101110100111110001101111001001010101012121222221222212211211211212121112211121121212211221222211121121121112211111111111111111111", "positions_angstrom": [[0.76, 0.581, 6.147], [4.452, 4.374, 8.313], [8.65, 3.185, 7.036], [1.316, 6.653, 15.584], [9.909, 4.972, 10.751], [4.683, 7.5, 6.847], [5.706, 1.906, 6.24], [0.191, 9.733, 6.854], [2.17, 0.05, 5.495], [8.631, 1.666, 6.447], [6.154, 6.383, 10.664], [4.728, 7.148, 10.509], [9.533, 9.768, 7.997], [3.465, 8.73, 14.686], [4.379, 6.017, 6.234], [0.75, 4.122, 11.092], [1.183, 1.844, 7.073], [1.602, 0.751, 10.88], [8.658, 4.701, 11.665], [8.612, 3.222, 16.573], [5.341, 3.475, 5.975], [5.541, 10.356, 9.906], [6.344, 6.318, 13.47], [3.704, 10.429, 7.75], [3.813, 7.754, 8.203], [6.134, 2.322, 10.971], [0.045, 6.528, 10.978], [9.352, 4.511, 7.64], [2.787, 3.875, 6.336], [3.351, 7.395, 13.806], [4.206, 8.718, 5.856], [1.623, 1.1, 14.625], [10.24, 9.958, 9.452], [6.856, 6.88, 12.033], [9.804, 3.125, 17.734], [6.678, 0.028, 12.241], [7.197, 1.58, 5.697], [4.141, 0.866, 12.071], [2.12, 4.123, 10.256], [5.927, 4.768, 10.7], [8.646, 0.603, 7.69], [3.04, 3.223, 11.29], [1.56, 3.396, 7.284], [2.054, 3.38, 8.829], [3.373, 7.089, 9.641], [1.701, 7.948, 16.56], [1.188, 7.638, 11.369], [2.733, 1.613, 11.696], [2.126, 8.034, 10.095], [7.62, 7.162, 7.995], [9.89, 1.242, 5.454], [4.726, 0.668, 8.78], [5.625, 0.761, 11.318], [10.443, 7.165, 14.736], [8.622, 8.436, 7.992], [0.18, 10.413, 10.955], [7.166, 6.816, 9.483], [3.935, 1.777, 9.635], [1.971, 1.72, 13.197], [9.582, 4.357, 9.236], [0.354, 4.46, 7.005], [0.395, 9.0, 11.861], [4.675, 0.869, 5.52], [4.265, 4.461, 6.689], [9.541, 0.667, 11.746], [3.661, 10.243, 6.125], [2.728, 5.602, 9.956], [8.454, 5.859, 7.411], [2.301, 7.396, 12.546], [5.608, 1.663, 7.857], [4.819, 6.856, 13.547], [6.298, 7.531, 7.108], [9.896, 5.06, 19.927], [6.479, 1.556, 23.544], [9.274, 8.809, 16.235], [5.04, 1.555, 22.018], [6.066, 1.688, 18.002], [10.296, 5.051, 22.014], [6.153, 10.304, 21.731], [8.923, 5.05, 23.482], [3.627, 6.811, 21.538], [10.291, 1.555, 22.015], [7.066, 10.192, 17.61], [5.038, 8.557, 22.023], [3.625, 10.308, 21.535], [7.626, 10.304, 23.116], [8.885, 3.295, 21.53], [3.282, 6.751, 19.501], [7.629, 6.803, 23.116], [7.629, 3.3, 23.114], [7.541, 1.603, 19.472], [0.892, 5.271, 16.279], [3.667, 8.56, 23.496], [0.766, 1.593, 18.15], [4.798, 1.171, 19.513], [8.879, 6.805, 21.531], [3.28, 10.201, 19.291], [8.453, 10.285, 19.474], [1.227, 8.556, 23.543], [9.848, 6.922, 17.814], [2.376, 6.805, 23.12], [8.754, 3.407, 19.493], [6.162, 3.304, 21.722], [7.398, 8.505, 19.535], [9.93, 8.596, 19.837], [3.238, 3.38, 19.378], [0.912, 3.303, 21.723], [6.484, 5.051, 23.543], [0.379, 8.71, 17.976], [8.598, 10.137, 14.204], [3.453, 3.669, 15.177], [2.378, 3.303, 23.117], [4.728, 8.597, 19.843], [2.097, 8.389, 19.289], [0.905, 6.805, 21.73], [4.671, 6.718, 17.956], [0.903, 10.306, 21.729], [8.691, 6.741, 19.434], [2.374, 10.306, 23.12], [8.919, 8.555, 23.486], [8.423, 1.745, 16.051], [5.875, 8.442, 18.144], [3.669, 1.556, 23.492], [3.634, 3.302, 21.534], [5.94, 5.094, 18.284], [6.154, 6.806, 21.732], [1.232, 5.052, 23.543], [10.29, 8.556, 22.016], [5.045, 5.052, 22.019], [7.284, 6.98, 14.671], [4.768, 5.078, 19.932], [7.412, 5.09, 19.625], [8.875, 10.306, 21.529], [2.271, 5.111, 19.406], [2.229, 1.478, 19.617], [6.479, 8.554, 23.546], [2.11, 3.052, 17.727], [9.795, 0.005, 17.992], [1.226, 1.558, 23.544], [1.825, 10.339, 17.621], [8.676, 6.621, 15.969], [10.088, 1.721, 19.887], [3.672, 5.054, 23.488], [8.919, 1.55, 23.489], [0.974, 10.118, 14.768], [0.869, 2.145, 15.643], [7.21, 3.687, 12.233], [2.918, 9.53, 16.129], [8.314, 10.437, 16.068], [4.812, 3.394, 18.046], [7.826, 2.357, 13.266], [3.067, 0.748, 15.398], [8.67, 4.633, 15.827], [5.685, 1.457, 16.105], [7.217, 6.753, 17.581], [1.849, 3.754, 16.008], [4.238, 9.562, 17.484], [4.288, 2.152, 15.334], [2.603, 6.282, 14.741], [5.002, 3.372, 9.799], [8.158, 0.753, 12.804], [10.072, 9.034, 14.385], [6.392, 4.728, 13.537], [7.316, 3.465, 17.665]]}, "structure_after_r2SCAN": {"cell_angstrom": [10.5, 10.5, 29.0], "elements": "Si O O Si Si Si Si O O Si Si O Si O O O O O O Si O O Si O O O O Si O Si O Si O O O O O O Si O O O Si O Si O Si Si O Si O Si Si O O Si O O O O O O O Si O Si O O O O O O O O O Hf Hf Hf O O O Hf O Hf O Hf O Hf Hf Hf O O O Hf O O Hf Hf O O Hf Hf O O O Hf O O Hf O O Hf O O O O O Hf Hf O O Hf O O Hf O O Hf Hf O O O O O O O O O O O Hf O O O O O Ga Al Ga O O O O O O Ga O Ga O Ga Al Ga O O", "tags": "00011000001101010111011001100101111101110100111110001101111001001010101012121222221222212211211211212121112211121121212211221222211121121121112211111111111111111111", "positions_angstrom": [[0.76, 0.581, 6.147], [4.452, 4.374, 8.313], [8.65, 3.185, 7.036], [1.293, 6.488, 15.174], [9.93, 5.0, 10.706], [4.683, 7.5, 6.847], [5.706, 1.906, 6.24], [0.191, 9.733, 6.854], [2.17, 0.05, 5.495], [8.631, 1.666, 6.447], [6.123, 6.466, 10.636], [4.702, 7.254, 10.512], [9.533, 9.768, 7.997], [3.48, 8.65, 14.314], [4.379, 6.017, 6.234], [0.803, 4.206, 11.088], [1.183, 1.844, 7.073], [1.807, 0.582, 10.643], [8.708, 4.78, 11.66], [8.52, 3.107, 16.048], [5.341, 3.475, 5.975], [5.57, 10.405, 9.926], [6.348, 6.301, 13.343], [3.704, 10.429, 7.75], [3.813, 7.754, 8.203], [6.216, 2.414, 10.862], [-0.008, 6.576, 10.799], [9.352, 4.511, 7.64], [2.787, 3.875, 6.336], [3.362, 7.268, 13.549], [4.206, 8.718, 5.856], [1.582, 0.986, 14.21], [10.254, 9.907, 9.436], [6.914, 6.929, 11.96], [9.702, 2.99, 17.223], [6.884, 0.132, 12.128], [7.197, 1.58, 5.697], [4.348, 1.122, 12.189], [2.139, 4.21, 10.206], [5.875, 4.87, 10.7], [8.646, 0.603, 7.69], [3.166, 3.337, 11.158], [1.56, 3.396, 7.284], [2.054, 3.38, 8.829], [3.359, 7.168, 9.629], [1.64, 7.78, 16.15], [1.149, 7.623, 11.228], [2.918, 1.614, 11.346], [2.083, 8.119, 9.998], [7.62, 7.162, 7.995], [9.89, 1.242, 5.454], [4.726, 0.668, 8.78], [5.793, 0.863, 11.277], [10.48, 7.021, 14.243], [8.622, 8.436, 7.992], [0.315, 10.433, 10.852], [7.146, 6.838, 9.464], [3.883, 1.678, 9.758], [1.994, 1.642, 12.804], [9.582, 4.357, 9.236], [0.354, 4.46, 7.005], [0.372, 8.985, 11.829], [4.675, 0.869, 5.52], [4.265, 4.461, 6.689], [9.781, 0.82, 11.64], [3.661, 10.243, 6.125], [2.71, 5.684, 9.877], [8.454, 5.859, 7.411], [2.256, 7.251, 12.342], [5.608, 1.663, 7.857], [4.802, 6.716, 13.258], [6.298, 7.531, 7.108], [9.775, 4.925, 19.423], [6.342, 1.442, 23.019], [9.319, 8.58, 15.821], [4.904, 1.441, 21.493], [6.012, 1.611, 17.229], [10.16, 4.936, 21.489], [6.017, 10.19, 21.206], [8.787, 4.935, 22.957], [3.491, 6.696, 21.014], [10.154, 1.44, 21.49], [6.976, 10.032, 17.074], [4.902, 8.442, 21.499], [3.489, 10.194, 21.011], [7.49, 10.189, 22.591], [8.749, 3.181, 21.006], [3.187, 6.628, 18.955], [7.492, 6.688, 22.592], [7.493, 3.186, 22.589], [7.403, 1.511, 18.883], [0.826, 5.084, 15.774], [3.531, 8.446, 22.971], [0.685, 1.503, 17.639], [4.685, 1.096, 18.86], [8.743, 6.691, 21.007], [3.212, 10.123, 18.777], [8.329, 10.224, 18.95], [1.09, 8.441, 23.018], [9.837, 6.731, 17.394], [2.24, 6.691, 22.596], [8.615, 3.28, 18.964], [6.026, 3.189, 21.198], [7.295, 8.425, 19.058], [9.818, 8.512, 19.324], [3.196, 3.233, 18.807], [0.776, 3.188, 21.198], [6.348, 4.937, 23.019], [0.305, 8.578, 17.509], [8.802, 10.112, 13.915], [3.381, 3.468, 14.516], [2.242, 3.188, 22.592], [4.637, 8.49, 19.345], [2.011, 8.275, 18.818], [0.769, 6.69, 21.205], [4.61, 6.618, 17.436], [0.767, 10.192, 21.205], [8.568, 6.612, 18.933], [2.238, 10.192, 22.595], [8.783, 8.441, 22.962], [8.116, 1.575, 15.81], [5.796, 8.335, 17.65], [3.533, 1.441, 22.968], [3.498, 3.187, 21.01], [5.86, 4.991, 17.779], [6.018, 6.692, 21.208], [1.096, 4.938, 23.018], [10.154, 8.441, 21.491], [4.909, 4.938, 21.495], [7.192, 7.032, 14.535], [4.671, 4.968, 19.416], [7.293, 4.944, 19.171], [8.739, 10.191, 21.004], [2.205, 4.978, 18.868], [2.109, 1.389, 19.125], [6.343, 8.44, 23.022], [2.05, 2.931, 17.187], [9.678, -0.087, 17.413], [1.09, 1.444, 23.02], [1.728, 10.226, 17.148], [8.742, 6.481, 15.579], [9.943, 1.552, 19.37], [3.536, 4.94, 22.964], [8.783, 1.435, 22.964], [1.047, 9.957, 14.414], [0.74, 2.003, 15.175], [7.316, 3.723, 12.199], [2.812, 9.482, 15.681], [8.428, 10.256, 15.752], [4.759, 3.309, 17.482], [8.024, 2.418, 13.187], [3.01, 0.679, 14.986], [8.675, 4.504, 15.298], [5.55, 1.452, 15.38], [7.215, 6.616, 17.188], [1.852, 3.596, 15.443], [4.154, 9.459, 17.001], [4.236, 1.912, 14.286], [2.679, 6.137, 14.487], [4.967, 3.497, 9.858], [8.377, 0.841, 12.676], [10.184, 8.892, 13.858], [6.423, 4.711, 13.455], [7.235, 3.449, 17.116]]}, "run_times": ["melt and quench of 2 cells with the learned potential PET-MAD, 64 runs (164 atoms): 2,758 to 4,999 s each on 4 vCPUs (AMD EPYC, Intel Xeon).", "r²SCAN relaxation, 128 runs (164 atoms): 114 to 558 s each on 16 vCPUs (AMD EPYC, Intel Xeon).", "HSE06 single point, 4 runs (164 atoms): 427 to 525 s each on 16 vCPUs (AMD EPYC)."]}